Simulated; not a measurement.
{"film": "amorphous In–Ga oxide (In:Ga = 1:1)", "defect": "an oxygen vacancy", "method": "Plane-wave PAW DFT in VASP 6.6.1, with the potentials In_d, Ga_d_GW, Zn, O and H, at 450 eV, in a periodic amorphous cell of about 72 metal atoms, made self-consistent at the one k-point (¼, ¼, ¼). Each run begins with a rough one in PBEsol, which in a charged cell gives a BRMIX warning, as it starts from neutral atoms. Every run is a single point at a structure that r²SCAN relaxed in our DFT code, in a cell that a learned potential had quenched. A defect's structure is a minimum from a search about one site. It needn't be the lowest there, nor its charge the stable one. The cell has one defect for about 100 O, and a uniform background cancels any charge. Its O are matched to the perfect film's by the least movement, which also names any vacant site, and a distance from the defect is from the nearest of that site and its H. The O K edge is the absorption of X-rays by one O's 1s electron, in the dipole approximation, as the mean of three polarisations. The cell is made self-consistent, without spin, with a whole 1s electron or half of one taken from that O and from the cell, in the meta-GGA r²SCAN or LAK. With that density held, the empty levels are found at four special k-points. A line's energy is its level, plus the cost in total energy of the whole hole in the same functional, plus one constant for each method, which puts crystalline ZnO's highest peak at 537.6 eV, the median of seven published spectra, which span 1.1 eV. Lines are Gaussians, 1 eV wide at half height, and there are no vibrations or excitations of a second electron. Everything is for 528 to 548 eV. The edge is where the cross-section first reaches 0.25 Mb, the mean energy is weighted by it, and a peak is a maximum that stands out by 3% of the highest. An initial-state shift is the depth of r²SCAN's 1s level with no hole, less the mean in the perfect cell. For that, the levels of the half of the atoms that lie furthest from the defect are aligned with the perfect cell's. The O is the hydroxyl's, or at a vacancy the one within 4 Å whose level the vacancy changes most, up or down. It's compared with the O at the same site of the perfect film. A film's spectrum would be the mean over all its O. In, Ga and Zn count as bonded to O within 2.65, 2.35 and 2.5 Å, and to H within 2.45, 2.2 and 2.25, and H to O within 1.3.", "film's_making": "The film is modelled by 8 cubic, periodic and stoichiometric cells of 180 atoms, with no surface and no hydrogen of their own. A learned potential cooled each from a melt, at 10 K/ps from 1,900 to 700 K, at no pressure. r²SCAN relaxed the cells to zero pressure, though a cube keeps a shear stress of about 1 GPa, and aged them: it put a vacancy (neutral, and +2) or a proton at each O, or a hydride beside each metal atom, relaxed, undid that and relaxed again, and kept any form that was over 0.04 eV lower with no O–O or metal–metal bond. A wider search can still find lower ones. A sputtered or ALD film isn't made so, and its structure may differ.", "known_errors": "At three sites in r²SCAN with a whole hole, a 3×3×3 mesh in place of the four k-points changed the cross-section by 1% on average, and moved the edge and peaks by at most 0.1 eV, though a faint peak can come or go. No larger cell was tried, and no second code has repeated a spectrum.", "lab_check": "Six measured peaks of crystalline β-Ga₂O₃, In₂O₃ and Mg(OH)₂ were compared with our nearest ones. On the scale that we had fixed beforehand, from the highest peaks of ZnO and MgO, r²SCAN's with a whole hole were 1.0 eV off on average, or 30% of the peaks' spacing, which misses our bar of 15%. That matched different peaks of MgO, so after seeing the spectra we set the scale here on ZnO alone. On it the miss is 0.5 eV (15%) with a whole hole in either functional, which is no fresh test. Half a hole does as well on the oxides, but gives no separate first peak in the hydroxide. The heights weren't checked, and we found no measured spectrum of a film like these or of a defect.", "series": "O K edges: oxygen vacancies in amorphous In–Ga oxide (In:Ga = 1:1)", "cell": {"name": "cell 2, site 133", "atoms_with_no_defect": "In36 Ga36 O108", "side_Å": 13.21, "film's_density_g/cm³": 6.02}, "charge": "0", "metals_about_the_vacant_site_in_the_perfect_film": "InGa2", "atoms_within_4_Å_of_the_defect_or_described_below,_by_their_numbers_in_this_cell,_xyz_in_Å": "the vacant site: 0.00 0.00 0.00; Ga 50: -0.18 -1.66 -0.32; Ga 61: 0.08 0.54 -1.61; O 147: -0.38 1.33 1.82; In 10: -2.14 0.10 1.21; O 120: -1.16 -1.91 1.34; O 93: 2.00 -0.42 -1.79; O 85: 1.50 -2.46 0.00; O 141: 0.78 2.40 -1.43; In 12: 1.64 0.98 2.21; O 136: -1.68 1.54 -2.01; Ga 55: 2.89 -1.29 -0.33; O 168: 3.06 -0.20 1.27; O 100: -0.22 -2.74 -1.89; O 134: -3.33 0.09 -0.46; O 156: 0.11 0.10 -3.47; O 91: 1.83 3.05 1.42; O 99: -1.93 -0.12 3.31; Ga 60: 2.13 3.18 -0.38; Ga 54: -0.78 1.29 3.67; O 178: 0.70 -0.14 3.93", "about_this_form": ["The perfect film here is a lower form of the cell, to which the search for this defect led."], "O": "atom 120", "is": "the most changed O within 4 Å", "neighbours_(and_how_many_O_each_metal_has)": "Ga at 1.95 Å (3 O), In at 2.23 Å (6 O), In at 2.23 Å (6 O), In at 2.37 Å (6 O)", "from_the_defect_Å": 2.6, "in_the_perfect_film": "Ga at 1.81 Å (4 O), In at 2.11 Å (6 O), In at 2.16 Å (6 O)", "moved_from_there_Å": 0.45, "initial-state_shift_in_r²SCAN_eV": 0.11, "of_which_the_change_from_the_perfect_film_eV": 0.69, "absorption_in_the_perfect_film": {"cross-section_in_Mb_at_every_0.5_eV_from_528_eV": {"r²SCAN, whole hole": "0.00 0.00 0.00 0.00 0.00 0.02 0.06 0.17 0.36 0.59 0.83 1.02 1.03 0.82 0.64 0.57 0.55 0.56 0.55 0.54 0.61 0.70 0.78 0.79 0.76 0.71 0.67 0.63 0.62 0.54 0.39 0.29 0.25 0.23 0.21 0.21 0.22 0.26 0.28 0.29 0.32", "r²SCAN, half a hole": "0.00 0.00 0.00 0.00 0.02 0.05 0.10 0.18 0.29 0.42 0.63 0.97 1.18 0.97 0.75 0.66 0.65 0.63 0.59 0.61 0.71 0.85 0.93 0.92 0.90 0.86 0.85 0.88 0.85 0.68 0.49 0.40 0.33 0.28 0.26 0.25 0.28 0.30 0.31 0.33 0.35", "LAK, whole hole": "0.00 0.00 0.00 0.00 0.00 0.02 0.08 0.20 0.40 0.62 0.82 0.97 1.02 0.84 0.62 0.52 0.52 0.55 0.53 0.53 0.59 0.67 0.76 0.78 0.74 0.69 0.65 0.61 0.59 0.51 0.38 0.29 0.25 0.22 0.20 0.20 0.21 0.25 0.27 0.29 0.32"}, "peaks_in_eV_(and_Mb)": {"r²SCAN, whole hole": "533.7 (1.06), 539.3 (0.79)", "r²SCAN, half a hole": "534.0 (1.18), 539.1 (0.93), 541.6 (0.89)", "LAK, whole hole": "533.8 (1.02), 539.3 (0.78)"}, "edge_eV": {"r²SCAN, whole hole": 531.74, "r²SCAN, half a hole": 531.82, "LAK, whole hole": 531.64}, "mean_energy_eV": {"r²SCAN, whole hole": 538.35, "r²SCAN, half a hole": 538.7, "LAK, whole hole": 538.29}}, "absorption_with_the_defect": {"cross-section_in_Mb_at_every_0.5_eV_from_528_eV": {"r²SCAN, whole hole": "0.00 0.00 0.00 0.00 0.01 0.04 0.09 0.16 0.50 1.11 1.30 1.07 0.83 0.66 0.53 0.50 0.54 0.58 0.59 0.56 0.62 0.71 0.74 0.71 0.67 0.57 0.48 0.45 0.43 0.40 0.32 0.25 0.22 0.22 0.24 0.26 0.27 0.26 0.28 0.33 0.38", "r²SCAN, half a hole": "0.00 0.00 0.00 0.01 0.04 0.07 0.11 0.23 0.53 1.05 1.39 1.29 1.04 0.78 0.60 0.60 0.66 0.70 0.69 0.71 0.79 0.86 0.86 0.85 0.79 0.69 0.63 0.61 0.60 0.49 0.36 0.28 0.26 0.27 0.29 0.29 0.28 0.28 0.33 0.37 0.40", "LAK, whole hole": "0.00 0.00 0.00 0.00 0.01 0.04 0.09 0.18 0.56 1.14 1.27 1.01 0.79 0.66 0.53 0.49 0.52 0.56 0.55 0.53 0.58 0.66 0.70 0.69 0.66 0.55 0.47 0.45 0.42 0.38 0.31 0.25 0.22 0.21 0.23 0.26 0.27 0.26 0.28 0.33 0.38"}, "peaks_in_eV_(and_Mb)": {"r²SCAN, whole hole": "532.9 (1.31), 538.9 (0.74)", "r²SCAN, half a hole": "533.1 (1.40), 538.7 (0.87)", "LAK, whole hole": "532.8 (1.29), 539.1 (0.70)"}, "edge_eV": {"r²SCAN, whole hole": 531.71, "r²SCAN, half a hole": 531.55, "LAK, whole hole": 531.65}, "mean_energy_eV": {"r²SCAN, whole hole": 537.94, "r²SCAN, half a hole": 538.01, "LAK, whole hole": 537.92}}, "change_from_the_perfect_film_eV": {"edge": {"r²SCAN, whole hole": -0.04, "r²SCAN, half a hole": -0.27, "LAK, whole hole": 0.01}, "mean energy": {"r²SCAN, whole hole": -0.41, "r²SCAN, half a hole": -0.69, "LAK, whole hole": -0.37}}, "run_times": ["r²SCAN ground state, with core levels and field gradients, in VASP, 2 runs (179 to 180 atoms): 497 to 723 s each on 16 vCPUs (AMD EPYC, Intel Xeon).", "r²SCAN single point with a core hole, and its absorption at that density, in VASP, 2 runs (179 to 180 atoms): 2,607 to 2,837 s each on 16 vCPUs (AMD EPYC).", "r²SCAN single point with half a core hole, and its absorption at that density, in VASP, 2 runs (179 to 180 atoms): 2,440 to 3,271 s each on 16 vCPUs (AMD EPYC, Intel Xeon).", "LAK single point with a core hole, and its absorption at that density, in VASP, 2 runs (179 to 180 atoms): 2,349 to 2,917 s each on 16 vCPUs (AMD EPYC, Intel Xeon).", "LAK ground state, with core levels and field gradients, in VASP, 2 runs (179 to 180 atoms): 788 to 1,070 s each on 16 vCPUs (AMD EPYC)."]}